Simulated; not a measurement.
{"formula": "K2UTiN4", "space_group": "P2/m", "property": "effective masses", "method": {"name": "r²SCAN without spin–orbit coupling or phonons, as the bare bands' conductivity masses, averaged over each edge's carriers at 300 K", "program": "The DFT code and BoltzTraP2 26.3.1", "known_error": "We have no test on f bands, whose masses depend strongly on the functional."}, "notes": ["A carrier's mass is the harmonic mean over directions.", "The distance to the next band is the least at one k-point, among the states within 0.1 eV of the edge.", "In reality an actinide's 5f bands are much changed by spin–orbit coupling and by correlation, which are left out, so the figures for any edge that is made of them are only a rough guide.", "Coordinates of k are in the reciprocal axes of the conventional cell.", "The remaining notes are on the crystal's structure and ground state.", "In our tests against measurement, r²SCAN bound U₂N₃ too strongly, by 0.12 to 0.15 eV per atom, though it had UN's formation energy right.", "With spin–orbit coupling a gap in r²SCAN is usually too narrow, so it needn't be nearer the real one than the gap without."], "caution": "Some of these results are doubtful; see the notes after them.", "values": {"electron_mass_mₑ": 1.6, "electron_masses_by_direction_mₑ": {"along b": 0.8, "at 3° from a": 1.7, "at 3° from the normal to the ab plane": 14}, "electron_density_of_states_mass_mₑ": 2.3, "effective_density_of_conduction_states_at_300_K_per_cm3": 8.6e+19, "conduction_bottom_at": "zone-boundary point k = (0.5, 0, −0.5)", "distance_to_the_next_conduction_band_eV": 0.57, "hole_mass_mₑ": 1.1, "hole_masses_by_direction_mₑ": {"at 3° from a": 0.75, "along b": 0.86, "at 3° from the normal to the ab plane": 3.4}, "hole_density_of_states_mass_mₑ": 1.2, "effective_density_of_valence_states_at_300_K_per_cm3": 3.5e+19, "valence_top_at": "zone-boundary point k = (0.5, 0.5, −0.5)", "distance_to_the_next_valence_band_eV": 0.72}, "structure": {"cell": {"a": 5.546, "b": 3.397, "c": 6.579, "beta": 106.01}, "sites": [["K", "1a", 0, 0, 0], ["K", "1e", 0.5, 0.5, 0], ["U", "1f", 0, 0.5, 0.5], ["Ti", "1g", 0.5, 0, 0.5], ["N", "2m", 0.2342, 0, 0.6648], ["N", "2n", 0.2753, 0.5, 0.3373]], "relaxed_in": "r²SCAN", "starting_structure": "a calculated one from the Alexandria database"}, "ground_state": {"method": "r²SCAN", "program": "dft", "energy_above_hull_meV_per_atom": 28, "magnetic_order": "none"}, "notes_on_the_results": {"notes": ["The gap of these bands, 0.74 eV, is well under HSE06's with spin–orbit coupling, 1.66, so their edges may be other states than the real ones, or have other shapes.", "The remaining notes are on the crystal's structure and ground state.", "At its size, the gap in r²SCAN is typically 20 to 40% too narrow, by our tests, and can be under half the real one."]}, "run_times": {"this_property": ["r²SCAN single point with band energies (8 atoms, 180 k-points, bands at 131 k-points): 28 s on 4 vCPUs (Intel Xeon).", "r²SCAN single point with band energies, 4 runs (8 atoms, 180 k-points): from 6 s (bands at 263 k-points) to 13 s (bands at 284 k-points) on 16 vCPUs, summing to 43 s.", "BoltzTraP2, band interpolation and Boltzmann transport (8 atoms, 2 bands, 638 irreducible k-points): 7 s on 4 vCPUs (AMD EPYC).", "Together these used 14 vCPU-minutes."]}}